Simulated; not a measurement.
{"reaction": "GeCl2(OiPr)2 → GeCl(OiPr)2 + Cl", "what": "Loss of Cl from dichlorodiisopropoxygermane as a radical, in the gas", "ligands": {"OiPr": "isopropoxo"}, "about": "Each species is calculated as one uncharged molecule in vacuum, in its lowest form found, whatever its form in a real solid, liquid or vapour. Molecules are chosen to fill series, and some have never been made.", "series": ["Loss of Cl from MCl2(OiPr)2 as a radical, in the gas", "Loss of Cl from GeCl2Z2 as a radical, in the gas", "Loss of Cl from GeClₙ(OiPr)₄₋ₙ as a radical, in the gas"], "method": {"program": "Our DFT code, in Gaussian basis sets, with all electrons and scalar relativity (X2C).", "structures": "Shapes, conformers and spins were searched with the learned potential OrbMol-v2. The lowest few of each spin were then relaxed in PBE0-D3(BJ), which also gave the harmonic vibrations. That used x2c-TZVPPall on C and H, and the energies' basis on other atoms.", "energies": "Single points on those structures, each with a search for lower electronic states, in x2c-TZVPPall (quadruple zeta from K on) with added diffuse functions, and with no counterpoise correction. Open shells are unrestricted, and so is a singlet where that lowers it. Each species has the spin that is lowest in ωB97M-V, which is the main method. ωB97M(2) is a double hybrid.", "CCSD(T)": "On restricted Hartree–Fock orbitals, in x2c-TZVPPall, plus MP2's change on going to x2c-QZVPPall with added diffuse functions. Hf to Hg instead have cc-pwCVTZ-PP and cc-pwCVQZ-PP, with core potentials. The valence is correlated, with any shells just under it, and the rest is frozen. It isn't extrapolated to a complete basis.", "ωB97M-V in PySCF": "A repeat in a second code, PySCF, on the same structures, in def2-TZVPPD, which has core potentials beyond Kr and otherwise no relativity.", "thermal_terms": "An ideal gas at 1 bar, of rigid rotors with PBE0-D3(BJ)'s unscaled harmonic vibrations. The entropy of modes under about 100 cm⁻¹ is damped by Grimme's formula. Only one conformer counts, so entropies and free energies of floppy molecules are rough. All the methods share these terms, and the spin–orbit shift.", "charges_and_bond_orders": "Intrinsic charges and spin populations come from our DFT code's own form of intrinsic atomic orbitals, and bond orders are Wiberg–Mayer indices in similar orbitals.", "spin_orbit_coupling": "Only degenerate radicals' first-order lowering is counted, from their PBE0 orbitals, or for a free atom from our DFT code's built-in PBE atom."}, "check_against_measurements": "On 36 measured main-group bond enthalpies (nearly all to H, halogens or alkyls, and none of them to Ga or In), ωB97M-V is off by a mean of 10 kJ/mol (3.1%), and passes the marks that were set beforehand. Its changes between like molecules are 18% off, and 40 of the 40 clear ones have the right sign. The other methods' mean errors are PBE0-D3(BJ) 4.7% on 39, r²SCAN-D4 5.4% on 39, ωB97M(2) 3.3%, CCSD(T) 3.3% on 38. Cases that the two ωB97M functionals were probably fitted to don't count for those.", "check_of_the_search": "Of 139 random reactions that were searched again, with 2.5 times the effort and other random starts, 0 of 263 species and 2 of 32 saddles came out over 4 kJ/mol lower. The largest fall in a barrier was 41 kJ/mol (13%). The reaction enthalpies moved by a mean of 0.1 kJ/mol (0.04%). That leaves out 1 whose repeat hadn't ended.", "products_less_reactants": {"enthalpy_at_298_K_kJ_per_mol": {"ωB97M-V": 391.3, "PBE0-D3(BJ)": 385.0, "r²SCAN-D4": 380.1, "ωB97M(2)": 395.9, "CCSD(T)": 394.9, "ωB97M-V in PySCF": 402.1}, "agreement": "The 6 values agree on its sign. They span 22 kJ/mol, or 6% of ωB97M-V's.", "its_parts_kJ_per_mol": {"ωB97M-V electronic energy": 398.7, "spin–orbit shift": -3.7, "PBE0-D3(BJ) zero-point energy": -6.6, "heating to 298 K": 2.8}, "PBE0-D3(BJ)_entropy_at_298_K_J_per_mol_K": 148, "ωB97M-V_Gibbs_energy_at_1_bar_kJ_per_mol": {"298 K": 347, "500 K": 317, "700 K": 287}, "D3(BJ)_dispersion's_part_of_PBE0's_value_kJ_per_mol": 10.0}, "the_broken_bond_in_PBE0-D3(BJ)": {"ligand": "Cl", "distances_Å": {"Ge–Cl": 2.14}, "bond_order": 0.83, "relaxed_force_constant_N_per_m": 244, "ligand's_intrinsic_charge_e": -0.32, "ligand's_Bader_charge_e": -0.55, "electronic_energy_to_part_the_unrelaxed_fragments_kJ_per_mol": 405, "their_relaxation_afterwards_kJ_per_mol": {"the rest": -13, "the ligand": 0}}, "ceilings_on_the_rate": {"method": "A rough ceiling, as no path was searched: the equilibrium constant, times the rate at which the two products would rejoin if every collision of hard spheres 5 Å across did so, and at most kT/h. A barrier to rejoining, a change of spin or the need to line up makes the real rate lower, perhaps by powers of ten. It's the forward rate alone, in the high-pressure limit, so a small molecule at a reactor's pressure can be far slower, and a surface far faster. The rates aren't checked against measurements, and an error of 10 kJ/mol changes one 8-fold at 300 °C. The methods share their entropies, whose error can be tenfold too, and isn't in the spread.", "200 °C": {"log10_of_the_rate_per_s": {"ωB97M-V": -25.6, "PBE0-D3(BJ)": -24.9, "r²SCAN-D4": -24.4, "ωB97M(2)": -26.1, "CCSD(T)": -26.0}, "spread_across_methods_in_powers_of_ten": 1.7, "in_ωB97M-V": {"set_by": "the products' parting", "ΔH_kJ_per_mol": 391, "log10_of_the_prefactor_of_exp(−ΔH/RT)_per_s": 17.6}}, "300 °C": {"log10_of_the_rate_per_s": {"ωB97M-V": -18.1, "PBE0-D3(BJ)": -17.5, "r²SCAN-D4": -17.1, "ωB97M(2)": -18.5, "CCSD(T)": -18.4}, "spread_across_methods_in_powers_of_ten": 1.4, "in_ωB97M-V": {"set_by": "the products' parting", "ΔH_kJ_per_mol": 392, "log10_of_the_prefactor_of_exp(−ΔH/RT)_per_s": 17.6}}, "400 °C": {"log10_of_the_rate_per_s": {"ωB97M-V": -12.8, "PBE0-D3(BJ)": -12.3, "r²SCAN-D4": -12.0, "ωB97M(2)": -13.2, "CCSD(T)": -13.1}, "spread_across_methods_in_powers_of_ten": 1.2, "in_ωB97M-V": {"set_by": "the products' parting", "ΔH_kJ_per_mol": 391, "log10_of_the_prefactor_of_exp(−ΔH/RT)_per_s": 17.5}}}, "species": [{"species": "GeCl2(OiPr)2", "name": "dichlorodiisopropoxygermane", "formula": "C6H14Cl2GeO2", "spin": "singlet", "starts_relaxed": {"by the learned potential": 32, "by DFT, until clearly higher": 3}, "in_PBE0-D3(BJ)": {"bonds_to_the_centre": [{"ligand": "Cl", "count": 1, "distances_Å": {"Ge–Cl": 2.119}, "bond_order": 0.89, "relaxed_force_constant_N_per_m": 268, "ligand's_intrinsic_charge_e": -0.28}, {"ligand": "Cl", "count": 1, "distances_Å": {"Ge–Cl": 2.14}, "bond_order": 0.83, "relaxed_force_constant_N_per_m": 244, "ligand's_intrinsic_charge_e": -0.32}, {"ligand": "OiPr", "count": 2, "distances_Å": {"Ge–O": 1.742}, "bond_order": 0.8, "relaxed_force_constant_N_per_m": 413, "ligand's_intrinsic_charge_e": -0.38}], "angles_degrees": {"Cl–Ge–Cl": [109], "Cl–Ge–O": [106, 109, 111, 113], "O–Ge–O": [109]}, "centre's_charge_e": {"intrinsic": 1.35, "Bader": 2.25}, "dipole_moment_D": 2.46, "highest_filled_level_eV": -8.43, "orbital_gap_eV": 7.32, "zero_point_energy_kJ_per_mol": 525.4, "entropy_at_298_K_J_per_mol_K": 527, "strongest_harmonic_infrared_bands_[cm⁻¹,km/mol]": [[880, 69], [1003, 327], [1138, 117], [1149, 99], [3140, 85]], "atoms_Å": "Ge 0.000 0.000 0.000; Cl -0.180 0.975 -1.872; Cl -0.801 1.268 1.526; C 3.758 -0.292 1.442; C 2.533 0.512 1.070; C 2.862 1.695 0.186; O 1.646 -0.398 0.408; H 4.253 -0.663 0.543; H 3.484 -1.144 2.064; H 4.464 0.329 1.996; H 2.045 0.870 1.984; H 3.577 2.352 0.685; H 3.299 1.356 -0.755; H 1.973 2.286 -0.041; C 0.111 -3.468 0.714; C -0.919 -2.390 0.969; C -2.324 -2.932 1.092; O -0.919 -1.463 -0.132; H 1.107 -3.035 0.617; H 0.121 -4.187 1.536; H -0.129 -4.001 -0.209; H -0.663 -1.857 1.894; H -2.385 -3.647 1.915; H -2.610 -3.439 0.169; H -3.033 -2.125 1.278"}}, {"species": "GeCl(OiPr)2", "name": "chlorodiisopropoxogermanium", "formula": "C6H14ClGeO2", "spin": "doublet", "⟨S²⟩_in_ωB97M-V": 0.755, "starts_relaxed": {"by the learned potential": 32, "by DFT, until clearly higher": 3}, "in_PBE0-D3(BJ)": {"bonds_to_the_centre": [{"ligand": "Cl", "count": 1, "distances_Å": {"Ge–Cl": 2.179}, "bond_order": 0.9, "relaxed_force_constant_N_per_m": 197, "ligand's_intrinsic_charge_e": -0.32}, {"ligand": "OiPr", "count": 1, "distances_Å": {"Ge–O": 1.776}, "bond_order": 0.85, "relaxed_force_constant_N_per_m": 337, "ligand's_intrinsic_charge_e": -0.37}, {"ligand": "OiPr", "count": 1, "distances_Å": {"Ge–O": 1.766}, "bond_order": 0.88, "relaxed_force_constant_N_per_m": 351, "ligand's_intrinsic_charge_e": -0.35}], "angles_degrees": {"Cl–Ge–O": [106, 109], "O–Ge–O": [105]}, "centre's_charge_e": {"intrinsic": 1.03, "Bader": 1.68}, "centre's_intrinsic_spin_population": 0.57, "dipole_moment_D": 2.72, "highest_filled_level_eV": -6.55, "orbital_gap_eV": 3.05, "zero_point_energy_kJ_per_mol": 518.7, "entropy_at_298_K_J_per_mol_K": 510, "strongest_harmonic_infrared_bands_[cm⁻¹,km/mol]": [[988, 153], [996, 72], [1142, 159], [1151, 69], [3136, 92]], "atoms_Å": "Ge 0.000 0.000 0.000; Cl 2.154 0.328 -0.021; C -0.913 2.106 2.512; C -0.438 2.528 1.137; C -1.031 3.851 0.704; O -0.820 1.568 0.154; H -0.641 2.853 3.260; H -0.461 1.156 2.809; H -1.999 1.987 2.517; H 0.656 2.613 1.143; H -2.121 3.786 0.681; H -0.745 4.641 1.401; H -0.678 4.121 -0.291; C -1.603 -0.664 -3.653; C -1.690 -0.254 -2.200; C -2.818 -0.957 -1.471; O -0.425 -0.572 -1.615; H -2.528 -0.408 -4.175; H -0.774 -0.156 -4.145; H -1.444 -1.741 -3.733; H -1.843 0.829 -2.135; H -2.661 -2.038 -1.485; H -3.776 -0.738 -1.945; H -2.878 -0.626 -0.431"}}, {"species": "Cl", "name": "chlorine atom", "formula": "Cl", "smiles": "[Cl]", "spin": "doublet", "⟨S²⟩_in_ωB97M-V": 0.752}], "run_times": ["search over shapes, conformers and spins, with the learned potential OrbMol-v2, 2 runs (24 to 25 atoms): 182 to 192 s each on 4 vCPUs (AMD EPYC).", "PBE0-D3(BJ) relaxations and vibrations, in our DFT code (25 atoms): 304 s on 16 vCPUs (AMD EPYC).", "single points in four functionals, with PBE0's charges and bond orders, in our DFT code (25 atoms): 85 s on 16 vCPUs (AMD EPYC).", "PBE0-D3(BJ) relaxations and vibrations, in our DFT code (24 atoms): 952 s on 8 vCPUs (AMD EPYC).", "single points in four functionals, with PBE0's charges and bond orders, in our DFT code (24 atoms): 134 s on 8 vCPUs (AMD EPYC).", "PBE0-D3(BJ) relaxations and vibrations, in our DFT code (1 atoms): 5 s on 4 vCPUs (Intel Xeon).", "single points in four functionals, with PBE0's charges and bond orders, in our DFT code (1 atoms): 7 s on 4 vCPUs (Intel Xeon).", "CCSD(T) in a triple-zeta basis, and MP2 in a quadruple-zeta one, in our DFT code, 2 runs (24 to 25 atoms): 38 to 56 s each on one H200.", "CCSD(T) in a triple-zeta basis, and MP2 in a quadruple-zeta one, in our DFT code (1 atoms): 4 s on 4 vCPUs (AMD EPYC).", "PBE0-D3(BJ) single points of the two unrelaxed fragments, in our DFT code (24 atoms): 16 s on 8 vCPUs (AMD EPYC)."]}